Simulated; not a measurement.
{"formula": "CuZnCoF6", "space_group": "C2/c", "property": "infrared spectrum", "method": {"name": "r²SCAN+U (U = 2.3 eV on Co), from the harmonic vibrations at Γ and the Born charges, with those charges from Berry phases, and with the electronic permittivity in HSE06", "program": "dft", "known_error": "In our tests of r²SCAN on 200 measured infrared and Raman lines of 41 crystals, half of the frequencies were within 1.6% and nine in ten within 7%, soft ones worst, but no intensity was compared with a measurement; none of those tests was on a magnet."}, "notes": ["In our tests HSE06's electronic permittivity was 5% below the measured one in MnO, and 7 to 25% below PBEsol+U's in four oxides.", "By symmetry, the optical modes are 11Ag + 13Bg, seen in Raman spectra alone; and 13Au + 14Bu, seen in infrared spectra alone.", "Only a few kinds of bond are examined in naming a mode's motion, so it may also stretch others.", "The lines are at their harmonic, transverse frequencies. Stability away from Γ wasn't calculated. Intensities are areas, averaged over directions and for a mole of the formula as it's written. A relative one has the largest as 100, and is null where symmetry forbids the line. Brackets give the direction of the field that is absorbed. Only the main shares of the kinetic energy are given.", "The remaining notes are on the crystal's structure and ground state.", "r²SCAN+U can choose the wrong magnetic order, or give one to a crystal that really has none."], "caution": "Some of these results are doubtful; see the notes after them.", "structure": {"cell": {"a": 5.088, "b": 9.118, "c": 8.843, "beta": 91.4}, "sites": [["Cu", "4a", 0, 0, 0], ["Zn", "4e", 0, 0.3217, 0.25], ["Co", "4e", 0, 0.653, 0.25], ["F", "8f", 0.1622, 0.1492, 0.3767], ["F", "8f", 0.1791, 0.4908, 0.3724], ["F", "8f", 0.1809, 0.1849, 0.8648]], "relaxed_in": "r²SCAN+U (U = 2.3 eV on Co)", "starting_structure": "a calculated one from the Alexandria database"}, "values": {"infrared_active_lines": 27, "strongest_line_cm-1": 420, "its_intensity_km_per_mol": 460, "total_intensity_km_per_mol": 2003, "highest_polar_longitudinal_frequency_cm-1": 542, "lines": [{"frequency_cm-1": 81, "symmetry": "Bg", "relative_intensity": null, "raman_active": true, "kinetic_energy": "Zn 52%, Co 36%"}, {"frequency_cm-1": 86, "symmetry": "Bg", "relative_intensity": null, "raman_active": true, "kinetic_energy": "F 45%, Zn 33%, Co 22%"}, {"frequency_cm-1": 99, "symmetry": "Ag", "relative_intensity": null, "raman_active": true, "kinetic_energy": "F 40%, Zn 32%, Co 28%"}, {"frequency_cm-1": 106, "symmetry": "Bu (⊥ b)", "relative_intensity": 2, "raman_active": false, "kinetic_energy": "Zn 51%, Co 38%"}, {"frequency_cm-1": 118, "symmetry": "Bu (⊥ b)", "relative_intensity": 4, "raman_active": false, "kinetic_energy": "F 56%, Cu 43%"}, {"frequency_cm-1": 127, "symmetry": "Au (∥ b)", "relative_intensity": 0, "raman_active": false, "kinetic_energy": "F 56%, Cu 42%"}, {"frequency_cm-1": 136, "symmetry": "Bg", "relative_intensity": null, "raman_active": true, "kinetic_energy": "F 42%, Co 33%, Zn 25%"}, {"frequency_cm-1": 147, "symmetry": "Bu (⊥ b)", "relative_intensity": 8, "raman_active": false, "kinetic_energy": "F 52%, Cu 37%"}, {"frequency_cm-1": 154, "symmetry": "Au (∥ b)", "relative_intensity": 4, "raman_active": false, "kinetic_energy": "Cu 65%, F 27%"}, {"frequency_cm-1": 167, "symmetry": "Ag", "relative_intensity": null, "raman_active": true, "kinetic_energy": "F 83%"}, {"frequency_cm-1": 169, "symmetry": "Bu (⊥ b)", "relative_intensity": 16, "raman_active": false, "kinetic_energy": "F 56%, Cu 39%"}, {"frequency_cm-1": 171, "symmetry": "Au (∥ b)", "relative_intensity": 1, "raman_active": false, "kinetic_energy": "Cu 38%, F 37%"}, {"frequency_cm-1": 178, "symmetry": "Bg", "relative_intensity": null, "raman_active": true, "kinetic_energy": "F 86%"}, {"frequency_cm-1": 192, "symmetry": "Bu (⊥ b)", "relative_intensity": 2, "raman_active": false, "kinetic_energy": "F 44%, Zn 38%, Cu 16%"}, {"frequency_cm-1": 200, "symmetry": "Au (∥ b)", "relative_intensity": 39, "raman_active": false, "kinetic_energy": "F 62%, Zn 32%"}, {"frequency_cm-1": 205, "symmetry": "Bg", "relative_intensity": null, "raman_active": true, "kinetic_energy": "F 87%"}, {"frequency_cm-1": 211, "symmetry": "Ag", "relative_intensity": null, "raman_active": true, "kinetic_energy": "F 51%, Zn 47%"}, {"frequency_cm-1": 222, "symmetry": "Bg", "relative_intensity": null, "raman_active": true, "kinetic_energy": "F 74%, Zn 25%"}, {"frequency_cm-1": 224, "symmetry": "Bu (⊥ b)", "relative_intensity": 16, "raman_active": false, "kinetic_energy": "F 72%, Co 17%"}, {"frequency_cm-1": 224, "symmetry": "Au (∥ b)", "relative_intensity": 0, "raman_active": false, "kinetic_energy": "Cu 58%, Co 22%, F 20%"}, {"frequency_cm-1": 230, "symmetry": "Bg", "relative_intensity": null, "raman_active": true, "kinetic_energy": "F 74%, Co 23%"}, {"frequency_cm-1": 235, "symmetry": "Bu (⊥ b)", "relative_intensity": 7, "raman_active": false, "kinetic_energy": "F 34%, Cu 26%, Zn 21%"}, {"frequency_cm-1": 238, "symmetry": "Ag", "relative_intensity": null, "raman_active": true, "kinetic_energy": "F 68%, Co 30%"}, {"frequency_cm-1": 243, "symmetry": "Au (∥ b)", "relative_intensity": 0, "raman_active": false, "kinetic_energy": "F 63%, Zn 16%"}, {"frequency_cm-1": 249, "symmetry": "Bu (⊥ b)", "relative_intensity": 0, "raman_active": false, "kinetic_energy": "F 36%, Co 34%, Cu 25%"}, {"frequency_cm-1": 257, "symmetry": "Au (∥ b)", "relative_intensity": 0, "raman_active": false, "kinetic_energy": "F 95%"}, {"frequency_cm-1": 260, "symmetry": "Bg", "relative_intensity": null, "raman_active": true, "kinetic_energy": "F 59%, Co 28%"}, {"frequency_cm-1": 261, "symmetry": "Ag", "relative_intensity": null, "raman_active": true, "kinetic_energy": "F 98%"}, {"frequency_cm-1": 275, "symmetry": "Ag", "relative_intensity": null, "raman_active": true, "kinetic_energy": "F 96%"}, {"frequency_cm-1": 289, "symmetry": "Bu (⊥ b)", "relative_intensity": 13, "raman_active": false, "kinetic_energy": "F 70%, Cu 19%"}, {"frequency_cm-1": 292, "symmetry": "Bg", "relative_intensity": null, "raman_active": true, "kinetic_energy": "F 94%"}, {"frequency_cm-1": 295, "symmetry": "Au (∥ b)", "relative_intensity": 4, "raman_active": false, "kinetic_energy": "F 73%, Cu 22%"}, {"frequency_cm-1": 298, "symmetry": "Ag", "relative_intensity": null, "raman_active": true, "kinetic_energy": "F 100%"}, {"frequency_cm-1": 313, "symmetry": "Bg", "relative_intensity": null, "raman_active": true, "kinetic_energy": "F 90%"}, {"frequency_cm-1": 317, "symmetry": "Bu (⊥ b)", "relative_intensity": 28, "raman_active": false, "kinetic_energy": "F 84%"}, {"frequency_cm-1": 325, "symmetry": "Ag", "relative_intensity": null, "raman_active": true, "kinetic_energy": "F 96%", "motion": "stretches Zn–F"}, {"frequency_cm-1": 331, "symmetry": "Au (∥ b)", "relative_intensity": 19, "raman_active": false, "kinetic_energy": "F 89%"}, {"frequency_cm-1": 364, "symmetry": "Bu (⊥ b)", "relative_intensity": 4, "raman_active": false, "kinetic_energy": "F 76%"}, {"frequency_cm-1": 377, "symmetry": "Au (∥ b)", "relative_intensity": 69, "raman_active": false, "kinetic_energy": "F 70%, Co 22%", "motion": "stretches Cu–F"}, {"frequency_cm-1": 379, "symmetry": "Bg", "relative_intensity": null, "raman_active": true, "kinetic_energy": "F 76%, Co 23%"}, {"frequency_cm-1": 388, "symmetry": "Ag", "relative_intensity": null, "raman_active": true, "kinetic_energy": "F 77%, Co 23%"}, {"frequency_cm-1": 398, "symmetry": "Bu (⊥ b)", "relative_intensity": 91, "raman_active": false, "kinetic_energy": "F 77%", "motion": "stretches Cu–F"}, {"frequency_cm-1": 408, "symmetry": "Ag", "relative_intensity": null, "raman_active": true, "kinetic_energy": "F 92%"}, {"frequency_cm-1": 419, "symmetry": "Au (∥ b)", "relative_intensity": 1, "raman_active": false, "kinetic_energy": "F 99%"}, {"frequency_cm-1": 420, "symmetry": "Bu (⊥ b)", "relative_intensity": 100, "raman_active": false, "kinetic_energy": "F 76%", "motion": "stretches Cu–F and Zn–F"}, {"frequency_cm-1": 439, "symmetry": "Bg", "relative_intensity": null, "raman_active": true, "kinetic_energy": "F 80%, Zn 19%", "motion": "stretches Zn–F"}, {"frequency_cm-1": 449, "symmetry": "Au (∥ b)", "relative_intensity": 0, "raman_active": false, "kinetic_energy": "F 86%", "motion": "stretches Cu–F"}, {"frequency_cm-1": 460, "symmetry": "Bu (⊥ b)", "relative_intensity": 1, "raman_active": false, "kinetic_energy": "F 80%", "motion": "stretches Zn–F and Cu–F"}, {"frequency_cm-1": 492, "symmetry": "Ag", "relative_intensity": null, "raman_active": true, "kinetic_energy": "F 100%", "motion": "stretches Cu–F"}, {"frequency_cm-1": 496, "symmetry": "Bg", "relative_intensity": null, "raman_active": true, "kinetic_energy": "F 80%", "motion": "stretches Zn–F and Cu–F"}, {"frequency_cm-1": 498, "symmetry": "Au (∥ b)", "relative_intensity": 5, "raman_active": false, "kinetic_energy": "F 85%", "motion": "stretches Cu–F"}]}, "ground_state": {"method": "r²SCAN+U", "program": "dft", "energy_above_hull_meV_per_atom": 49, "magnetic_order": "antiferromagnetic", "kind_of_order_is_decided_in_this_method": false}, "notes_on_the_results": {"notes": ["The second strongest line, at 398 cm⁻¹, is 91% as strong as the strongest, so a small error could make them change places.", "The Born charges, as means over directions and each element's atoms, are 2.21 for Cu, 2.28 for Zn, 2.20 for Co and −1.12 for F. A line's dipole needn't follow from the mean Born charges, since their principal values run from −1.69 to −0.62 for F.", "The remaining notes are on the crystal's structure and ground state.", "The crystal's relaxation began in space group P-31c with 18 atoms in the primitive cell, and didn't keep that symmetry.", "The magnetic order is undecided, since the lowest states are too close to rank with confidence.", "The crystal has moments on Cu, which has no U, and in our tests on such compounds the gap in r²SCAN+U was typically a third of HSE06's."]}, "run_times": {"this_property": ["r²SCAN+U finite-difference Γ-point phonons with their ground state (36 atoms, 54 k-points, spin-polarised): 21 min on 16 vCPUs (AMD EPYC).", "r²SCAN+U single point with Berry-phase polarisation, 28 runs (36 atoms, 160 k-points, spin-polarised): 31 s to 4.0 min each on 16 vCPUs, summing to 67 min.", "HSE06 single point (36 atoms, 24 k-points, spin-polarised): 19 min on 16 vCPUs (AMD EPYC).", "HSE06 DFPT permittivity and Born charges with their ground state (36 atoms, 24 k-points, further k-points of its own for the field's response, spin-polarised): 21 min on 32 vCPUs (AMD EPYC).", "Together these used 40 vCPU-hours."]}}